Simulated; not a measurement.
{"formula": "LiH", "space_group": "Fm-3m", "property": "the elastic constants, and the bulk, shear and Young's moduli", "method": {"name": "small strains, starting from the crystal as relaxed in LDA", "program": "our DFT code", "run_in": "LDA", "as_run": ["Our DFT code strained the relaxed crystal, in LDA."], "in_general": "The cell is strained slightly along each independent direction, its atoms are relaxed, and the elastic constants are read from the stresses, in the ground state's own method and magnetic order. The moduli are Hill's means for a dense polycrystal at 0 K. They say how a perfect crystal gives at first, and nothing of when it yields or breaks. Our DFT code, VASP or ABINIT gives the forces and stresses, and our own scripts fit the constants to them. Outside our DFT code they also relax the atoms, and they correct VASP's stress for its cutoff."}, "notes": ["Our DFT code strained the relaxed crystal, in LDA."], "values": {"bulk_modulus_in_GPa": 41, "shear_modulus_in_GPa": 49, "Young's_modulus_in_GPa": 105}, "structure": {"cell": {"a": 3.908}, "sites": [["Li", "4a", 0, 0, 0], ["H", "4b", 0.5, 0.5, 0.5]], "relaxed_in": "LDA", "starting_structure": "a measured one, of the deuterated compound, from the Crystallography Open Database"}, "notes_on_the_results": {"notes": ["Elastic constants in GPa (atoms relaxed under strains of about 1%): C₁₁ = 102, C₁₂ = 10.2, C₄₄ = 51.6.", "A polycrystal, by Hill's mean: bulk modulus 40.7 GPa, shear modulus 49.2 GPa, Young's modulus 105 GPa, Poisson's ratio 0.07."]}, "run_times": {"this_calculation": ["Our DFT code, LDA relaxation in a fixed cell for the elastic constants, 2 runs (2 atoms, 11×11×11 k-mesh, 1 step): 1 s each on 4 vCPUs (Intel Xeon)."]}}